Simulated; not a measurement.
{"formula": "Zr3TiS8", "space_group": "R-3m", "property": "effective masses", "method": {"name": "r²SCAN+rVV10 without spin–orbit coupling or phonons, as the bare bands' conductivity masses, averaged over each edge's carriers at 300 K", "program": "The DFT code and BoltzTraP2 26.3.1"}, "notes": ["A carrier's mass is the harmonic mean over directions.", "The distance to the next band is the least at one k-point, among the states within 0.1 eV of the edge.", "Coordinates of k are in the reciprocal axes of the conventional cell."], "caution": "Some of these results are doubtful; see the notes after them.", "structure": {"cell": {"a": 7.235, "c": 17.923}, "sites": [["Zr", "9d", 0.5, 0, 0.5], ["Ti", "3b", 0, 0, 0.5], ["S", "6c", 0, 0, 0.2482], ["S", "18h", 0.16, 0.84, 0.5792]], "relaxed_in": "r²SCAN+rVV10", "starting_structure": "a calculated one from the Alexandria database"}, "values": {"electron_mass_mₑ": 0.74, "electron_masses_by_direction_mₑ": {"in the ab plane": 0.58, "along c": 1.6}, "electron_density_of_states_mass_mₑ": 0.76, "effective_density_of_conduction_states_at_300_K_per_cm3": 1.7e+19, "conduction_bottom_at": "Γ", "distance_to_the_next_conduction_band_eV": 0.06, "hole_mass_mₑ": 0.83, "hole_masses_by_direction_mₑ": {"in the ab plane": 1.7, "along c": 0.41}, "hole_density_of_states_mass_mₑ": 3.0, "effective_density_of_valence_states_at_300_K_per_cm3": 1.3e+20, "valence_top_at": "near k = (0.14, 0.12, 0)", "distance_to_the_next_valence_band_eV": 0.0}, "ground_state": {"method": "r²SCAN+rVV10", "program": "dft", "energy_above_hull_meV_per_atom": 26, "magnetic_order": "none"}, "notes_on_the_results": {"notes": ["The gap of these bands, 0.76 eV, is well under HSE06's with spin–orbit coupling, 1.29, so their edges may be other states than the real ones, or have other shapes.", "The remaining notes are on the crystal's structure and ground state.", "The crystal's relaxation began in space group C2/m with 12 atoms in the primitive cell, and ended within 0.03 Å of the higher symmetry of space group R-3m.", "At its size, the gap in r²SCAN+rVV10 is typically 20 to 40% too narrow, by our tests, and can be under half the real one."], "on_the_method": {"known_error": "These bands' gap is far from HSE06's, which our tests don't cover, and a light band's mass can then be off by a factor of two or more."}}, "run_times": {"this_property": ["r²SCAN+rVV10 single point with band energies, 6 runs (12 atoms, 100 k-points): from 9 s (bands at 57 k-points) to 15 s (bands at 320 k-points) on 16 vCPUs (AMD EPYC), summing to 79 s.", "r²SCAN+rVV10 single point with band energies (12 atoms, 100 k-points, bands at 1 k-point): 12 s on 4 vCPUs (AMD EPYC).", "BoltzTraP2, band interpolation and Boltzmann transport (12 atoms, 6 bands, 762 irreducible k-points): 28 s on 4 vCPUs (AMD EPYC).", "Together these used 24 vCPU-minutes."]}}